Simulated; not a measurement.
{"formula": "AgAu10Ga2", "space_group": "Fmmm", "property": "Mössbauer parameters", "of": {"nucleus": "197Au"}, "method": {"name": "r²SCAN", "program": "dft", "known_error": "Those of linear gold(I) were 11 to 38% too small, and those of square-planar gold(III) up to 1.9 mm/s off, most of all where the measured one is near zero."}, "notes": ["Spin–orbit coupling is left out, which can move the gradients at and beside Au. In our tests it moved some heavy elements' by next to nothing, and Bi's in Bi₂Se₃ by over half."], "caution": "Some of these results are doubtful; see the notes after them.", "values": {"sites": {"Au1": {"isomer_shift_mm_per_s": null, "quadrupole_splitting_mm_per_s": 1.45, "Vzz_1e21_V_per_m2": 13.7, "asymmetry": 0.04, "Vzz_axis": "at 83° to its shortest bond (to Au)"}, "Au2": {"isomer_shift_mm_per_s": null, "quadrupole_splitting_mm_per_s": 1.66, "Vzz_1e21_V_per_m2": 15.5, "asymmetry": 0.26, "Vzz_axis": "at 84° to its shortest bond (to Ga)"}, "Au3": {"isomer_shift_mm_per_s": null, "quadrupole_splitting_mm_per_s": 1.35, "Vzz_1e21_V_per_m2": 12.8, "asymmetry": 0.07, "Vzz_axis": "towards a neighbouring Ag"}}}, "structure": {"cell": {"a": 5.624, "b": 12.151, "c": 14.406}, "sites": [["Ag", "4a", 0, 0, 0], ["Au", "8e", 0.25, 0.25, 0], ["Au", "16m", 0, 0.1257, 0.3627], ["Au", "16m", 0, 0.1418, 0.1504], ["Ga", "8d", 0.25, 0, 0.25]], "relaxed_in": "r²SCAN", "starting_structure": "a calculated one from the Alexandria database"}, "ground_state": {"method": "r²SCAN", "program": "dft", "energy_above_hull_meV_per_atom": 79, "magnetic_order": "none"}, "notes_on_the_results": {"notes": ["The parameters are for atoms at rest. Velocities are for the γ ray of 77.3 keV. The splitting has the sign of eQVzz, for the ground level's tabulated quadrupole moment Q of +547 mb (Stone, IAEA, INDC(NDS)-0833, 2021). A site's number counts its element's sites in the structure's order.", "At Au1 the isomer shift comes out as −0.08 mm/s.", "At Au1, a coarser mesh of k-points changes the quadrupole splitting by 0.13 mm/s.", "At Au2 the isomer shift comes out as +1.09 mm/s.", "At Au3 the isomer shift comes out as +1.36 mm/s.", "By Löwdin's projections in the DFT code, Au1's d orbitals hold 9.75 electrons, and dxy + dx²−y² − (dxz + dyz)/2 − dz² is −0.04, with z along the axis of Vzz; Au2's d orbitals hold 9.72 electrons, and dxy + dx²−y² − (dxz + dyz)/2 − dz² is −0.10, with z along the axis of Vzz; Au3's d orbitals hold 9.72 electrons, and dxy + dx²−y² − (dxz + dyz)/2 − dz² is −0.08, with z along the axis of Vzz. These counts move charge from anions to cations, so they compare only between sites with like neighbours, and to about 0.03 electron. A positive imbalance makes Vzz more positive, but uneven p orbitals, which aren't counted, often outweigh it.", "The isomer shift is against a source in Pt, from the density at the nucleus by a straight line that is fitted to the measured shifts of 12 sites. It misses those by nearly a fifth of their range, so the shift isn't given as a value."]}, "run_times": {"this_property": ["r²SCAN single point with electric field gradients (13 atoms, 864 k-points): 3.3 min on 4 vCPUs (Intel Xeon).", "r²SCAN single point with electric field gradients on a coarser k-mesh as a check (13 atoms, 384 k-points): 53 s on 4 vCPUs (Intel Xeon).", "r²SCAN single point (13 atoms, 384 k-points): 15 s on 16 vCPUs (AMD EPYC).", "Together these used 21 vCPU-minutes."]}}